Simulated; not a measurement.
{"formula": "SrCr10O15", "space_group": "Cmce", "property": "band gap and magnetic moments under pressure", "method": {"name": "r²SCAN+U (U = 1 eV on Cr), from cells of slightly less and more volume with the shape and atoms relaxed, at 0 K", "program": "dft", "known_error": "In our tests of r²SCAN on nine mostly stiff crystals without moments, the gap's dE/d ln V was on average 1.0 eV from the measured one and its dE/dP 7 meV per GPa, though a soft crystal's error per GPa can be many times that, and those tests say nothing of a magnet's slopes."}, "notes": ["The remaining notes are on the crystal's structure and ground state.", "In our tests on oxides, the gap in r²SCAN with a U missed measured ones by 0.5 eV on average, and was about as often too wide as too narrow.", "r²SCAN+U can choose the wrong magnetic order, or give one to a crystal that really has none."], "caution": "Some of these results are doubtful; see the notes after them.", "structure": {"cell": {"a": 11.47, "b": 10.147, "c": 9.369}, "sites": [["Sr", "4a", 0, 0, 0], ["Cr", "8f", 0, 0.1844, 0.3655], ["Cr", "16g", 0.1262, 0.0824, 0.6444], ["Cr", "16g", 0.2452, 0.1644, 0.1161], ["O", "4b", 0.5, 0, 0], ["O", "8d", 0.2533, 0, 0], ["O", "8e", 0.25, 0.3166, 0.25], ["O", "8f", 0, 0.1409, 0.7666], ["O", "16g", 0.1284, 0.2365, 0.5055], ["O", "16g", 0.1299, 0.0922, 0.2562]], "relaxed_in": "r²SCAN+U (U = 1 eV on Cr)", "starting_structure": "a measured one from the Crystallography Open Database"}, "values": {"gap_slope_with_pressure_meV_per_GPa": -4.9, "gap_slope_with_log_volume_eV": 0.85, "least_direct_gap_slope_with_log_volume_eV": 0.85, "log_moment_slope_with_log_volume": 0.27, "hydrostatic_bulk_modulus_GPa": 173}, "ground_state": {"method": "r²SCAN+U", "program": "dft", "energy_above_hull_meV_per_atom": 65, "band_gap_eV": 0.3, "magnetic_order": "antiferromagnetic"}, "notes_on_the_results": {"notes": ["With 1% less and more volume (steps of 0.01 in ln V), and the shape and atoms relaxed, in the same magnetic order, the pressure changes by +1.77 and −1.70 GPa, which is a bulk modulus of 173 GPa. Each 1% of volume changes a by 0.35%, b by 0.34% and c by 0.31%.", "The r²SCAN+U gap changes by −9 meV when squeezed and by +8 meV when stretched, so dE/d ln V is 0.85 eV and dE/dP is −4.9 meV per GPa.", "The gap stays direct, so the least direct gap has nearly the same slope.", "The integral of the spin density's size, which is 1.22 μB per atom, changes by −0.27% when squeezed and by +0.27% when stretched, so d ln m/d ln V is 0.27.", "A slope of under 1 eV in the volume is within the method's error, so even its sign is unsure.", "The remaining notes are on the crystal's structure and ground state.", "The lowest calculated mixture of competing phases rests on the fitted energy of Cr, with which that metal's compounds are usually off by 0.1 eV for each of its atoms, and seldom by over 0.3. Alloys and other metal-rich compounds of Cr are left out in r²SCAN+U, and one of them might lower the mixture.", "In its magnetic order, a distortion strains the crystal by up to 0.4% and shifts atoms by up to 0.06 Å, which is averaged out in the structure that is given."]}, "run_times": {"this_property": ["r²SCAN+U relaxation in a fixed cell, 7 runs (104 atoms, 36 k-points, spin-polarised): from 4.2 min (1 step) to 15 min (6 steps) on 16 vCPUs (Intel Xeon), summing to 61 min.", "r²SCAN+U single point with band energies, 3 runs (104 atoms, 36 k-points, bands at 69 k-points, spin-polarised): 5.4 to 13 min each on 16 vCPUs (Intel Xeon), summing to 26 min.", "Together these used 23 vCPU-hours."]}}